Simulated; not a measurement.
{"formula": "SbOF", "space_group": "Pnma", "property": "orbital make-up of the electronic states", "method": {"name": "r²SCAN+rVV10, with Löwdin's projections of the states", "program": "our DFT code", "known_error": "In our tests on 61 crystals, our DFT code and VASP agreed within 0.05 eV on a centre and 1 point on a share nine times in ten, but another choice of orbitals often changes a share by 10 to 60% of itself, and typically moves a centre by 0.1 eV, or by 0.3 for an early metal's d and 0.7 for a metal's p."}, "notes": ["Our DFT code projects the states on free atoms' orbitals, made orthogonal by Löwdin's method, and our own script averages over energy, so counts and shares are approximate.", "A shell's centre is the mean energy of the middle 80% of its filled states, over all its element's atoms, and its marks are the means around their 10% and 90% points. Its count includes its share of the bonds, so a formally empty shell has one too.", "What a shell has below the lowest energy that is counted, as in the 2s bands of N, O and F, is left out, so its count can be short.", "Energies are from the valence-band top, and states are counted down to −12 eV, or −17 for Sb 5s. A shell may have gaps between its marks, so its centre is a mean and needn't be a level. Weight in a distant band can pull a mark far out, and the centre too.", "The shares of the highest filled and the lowest empty state are means over any states that are degenerate with them. Those within 0.3 eV can differ, since a flatter band nearby can outweigh that state.", "The rest of the states lies in shells that aren't named, such as most elements' outer s, or in no orbital, as between the atoms.", "These states are calculated without spin–orbit coupling, which would split Sb 5p.", "The remaining notes are on the crystal's structure and ground state.", "A crystal with this formula and space group has been made, but this one began from another, predicted structure, and needn't have the same arrangement of atoms.", "The gap in r²SCAN+rVV10 is typically 20 to 30% too narrow, by our tests."], "caution": "The crystal's structure or ground state is in some doubt; see the notes after the results.", "structure": {"cell": {"a": 12.062, "b": 3.518, "c": 4.068}, "sites": [["Sb", "4c", 0.1474, 0.25, 0.2885], ["O", "4c", 0.251, 0.25, 0.905], ["F", "4c", 0.4125, 0.25, 0.4847]], "relaxed_in": "r²SCAN+rVV10", "starting_structure": "a calculated one from the Alexandria database"}, "values": {"filled_shells": {"Sb 5s": {"electrons_per_atom": 1.6, "centre_eV": -5.84, "lower_mark_eV": -9.2, "upper_mark_eV": -0.4}, "Sb 5p": {"electrons_per_atom": 1.4, "centre_eV": -3.73, "lower_mark_eV": -5.8, "upper_mark_eV": -0.5}, "O 2p": {"electrons_per_atom": 5.0, "centre_eV": -3.31, "lower_mark_eV": -7.4, "upper_mark_eV": -0.8}, "F 2p": {"electrons_per_atom": 5.6, "centre_eV": -3.71, "lower_mark_eV": -5.7, "upper_mark_eV": -1.9}}, "shares_within_0.3_eV_of_the_valence_band_top_percent": {"O 2p": 38, "Sb 5s": 29, "Sb 5p": 17, "F 2p": 14, "the rest": 2}, "shares_within_0.3_eV_of_the_conduction_band_bottom_percent": {"Sb 5p": 73, "Sb 5s": 7, "O 2p": 6, "F 2p": 2, "the rest": 11}, "shares_of_the_highest_filled_state_percent": {"O 2p": 50, "Sb 5s": 27, "Sb 5p": 12, "F 2p": 9, "the rest": 2}, "shares_of_the_lowest_empty_state_percent": {"Sb 5p": 75, "Sb 5s": 9, "O 2p": 6, "the rest": 10}}, "ground_state": {"method": "r²SCAN+rVV10", "program": "our DFT code", "energy_above_hull_meV_per_atom": 57, "magnetic_order": "none"}, "notes_on_the_results": {"notes": ["The remaining notes are on the crystal's structure and ground state.", "The crystal's relaxation moved far from the starting structure.", "The crystal lies 57 meV per atom above another structure of this formula, a measured one (COD 1528321) in space group Pnma too, whose strongest bonds, judged by their lengths, form chains."]}, "run_times": {"this_property": ["Our DFT code, r²SCAN+rVV10 single point with density of states (12 atoms, 126 k-points, 1,120-point k-mesh for the density of states): 15 s on 16 vCPUs (AMD EPYC)."]}}